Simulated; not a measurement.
{"property": "XPS core-level shifts at a defect", "host": "β-Ga₂O₃", "formula": "Ga2O3", "space_group": "C2/m", "defect": "vanadium (V, which isn't a vacancy) on a site of Ga", "symbol": "V_Ga(+2)", "charge": 2, "series": ["Core-level shifts of the host's atoms around a guest on a site of Ga in β-Ga₂O₃"], "method": "Every value is calculated by DFT, and not measured, in the plane-wave PAW program VASP 6.6.1. The cell has 170 sites, on a lattice from r²SCAN in our DFT code, with one mean-value k-point, a cutoff of 410 eV, a finer grid for the density than usual and the PAW files Ga_d_GW, O and V_sv. The start is the lowest state of this charge in an earlier search of many sites, shapes and spins, in r²SCAN and HSE06. Its relaxation is in the meta-GGA r²SCAN, as a closed shell. That state's bonds, charges and core levels are used to choose at most three atoms, within 5.5 Å of the defect. On that structure, r²SCAN, the screened hybrid HSE06 and the GGA PBEsol give each one's binding energy as the difference of two total energies (ΔSCF), without and with a whole core hole. Its electron leaves the cell, the valence electrons relax, and the atoms and the other core electrons are held. The hole has no spin, and there is no spin–orbit coupling. Such an energy holds a constant of the PAW file, so only its shift is given, from a reference in the same supercell. Our own code aligns each cell with the perfect one by its far atoms' core levels, and takes out the potential of a charged defect's images, as Kumagai and Oba's point charges (Phys. Rev. B 89, 195205) in the crystal's calculated static permittivity. Bader charges are from critic2, with the smooth valence density summed in the whole density's basins, so they can differ from all-electron ones. The warm-ups start from neutral atoms' density, which in a charged cell draws a harmless warning from VASP's mixer (BRMIX).", "definitions": "A positive shift is to a higher binding energy. It's that between two peaks of one sample, with one Fermi level, in the limit of few defects. A defect that moves the Fermi level also moves all the peaks together, which isn't counted. A charged defect's own potential is counted, with no screening by free carriers or by a nearby defect of the other sign. The initial-state part is from the Kohn–Sham core level in the ground state, and the screening part is the rest, which is negative where the electrons screen the hole better than at the reference. The final state is the one that an SCF with a closed shell reached, and there are no satellites, widths or intensities. Few atoms lie beside a dilute defect, so a shift doesn't show that its peak could be seen. A small v is a vacancy.", "lab_check": "This method missed its lab check, whose mark was a mean miss of 25%. On 36 shifts of a host's atom with one or two known bonds changed, r²SCAN's mean miss was 0.63 eV, or 56% of the measured shifts' mean size (59% in HSE06 and 52% in PBEsol). Of the 34 that were measured at 0.3 eV or more, it gave 33 the right sign and 1 almost no shift, but it gave the smaller shift of Si–H in silicon the wrong sign. All are lines of O, C, Si, Ge or As, so no metal's line was checked, and none was measured at a lone defect in a bulk crystal. They are of the same bond at a surface, at an interface or in a film, where its strain, screening and charge differ. Our shift was too large in 13 of the 14 where our defect was charged (mostly O–H), and too small in 15 of the 22 where it was neutral. On 6 shifts between two forms of a guest, mostly in heavily doped or implanted samples, r²SCAN's mean miss was 2.55 eV (89%), with every sign right. Most of that miss is from two shifts in SiO₂ between forms of opposite charge, which it made about 2.5 times too large.", "known_error": "In our tests in r²SCAN, a cell about twice as large moved 35 shifts at 16 charged defects by a mean 0.02 eV (1.5% of their mean size) and at most 0.08, and 12 shifts at 6 neutral ones by a mean 0.04 eV (6%) and at most 0.15, at a deep defect in silicon. A cutoff of 600 eV with harder PAW files for the light elements moved 20 shifts by a mean 0.01 eV (0.7%). Like atoms' core levels in the perfect cells differ by up to 0.04 eV, and mostly by under 0.01, so a shift of under 0.1 eV means little. Searching 47 defects again, with three times the random moves, found a state that was over 0.1 eV lower at 5 of their 154 stable charges (3%), all in oxides.", "notes": ["V's own line isn't given, as this defect is the reference for V's other forms in this crystal."], "lines": [{"line": "O 1s", "atom": "O5", "which": "the O whose bonds the defect changes most, or one of several such, which is on or near a site of its own, 1.7 Å from the nearest part of the defect", "neighbours_in_r²SCAN": "1 V at 1.73 Å and 1 Ga at 2.11 Å", "Bader_charge_in_r²SCAN_e": -1.12, "against": "the line of O on the same kind of site in the perfect crystal", "shift_eV": {"r²SCAN": 1.04, "HSE06": 1.12, "PBEsol": 0.93}, "shift_from_the_mean_line_of_all_its_sites_eV": {"r²SCAN": 1.15, "HSE06": 1.22, "PBEsol": 1.04}, "agreement_between_methods": "The three methods agree on the sign. They span 0.19 eV, or 18% of their mean size.", "parts_in_r²SCAN_eV": {"initial_state": 1.5, "screening": -0.46}, "alignment_and_images_included_in_r²SCAN_eV": 0.59, "reference_sites_in_r²SCAN": [{"is_this_atom's": true, "share": 0.33, "neighbours": "4 Ga at 1.87 to 2.08 Å", "Bader_charge_e": -1.31, "shift_from_the_mean_eV": 0.1}, {"share": 0.33, "neighbours": "3 Ga at 1.84 to 1.94 Å", "Bader_charge_e": -1.3, "shift_from_the_mean_eV": 0.12}, {"share": 0.33, "neighbours": "3 Ga at 1.84 to 1.94 Å", "Bader_charge_e": -1.3, "shift_from_the_mean_eV": -0.22}]}, {"line": "O 1s", "atom": "O4", "which": "of the O at and around the defect, the one with the largest initial-state shift, which is on or near a site of its own, 1.7 Å from the nearest part of the defect", "neighbours_in_r²SCAN": "1 V at 1.73 Å and 2 Ga at 1.93 to 2.12 Å", "Bader_charge_in_r²SCAN_e": -1.1, "against": "the line of O on the same kind of site in the perfect crystal", "shift_eV": {"r²SCAN": 1.44, "HSE06": 1.52, "PBEsol": 1.33}, "shift_from_the_mean_line_of_all_its_sites_eV": {"r²SCAN": 1.56, "HSE06": 1.65, "PBEsol": 1.44}, "agreement_between_methods": "The three methods agree on the sign. They span 0.19 eV, or 13% of their mean size.", "parts_in_r²SCAN_eV": {"initial_state": 2.05, "screening": -0.61}, "alignment_and_images_included_in_r²SCAN_eV": 0.59, "reference_sites_in_r²SCAN": [{"share": 0.33, "neighbours": "4 Ga at 1.87 to 2.08 Å", "Bader_charge_e": -1.31, "shift_from_the_mean_eV": 0.1}, {"is_this_atom's": true, "share": 0.33, "neighbours": "3 Ga at 1.84 to 1.94 Å", "Bader_charge_e": -1.3, "shift_from_the_mean_eV": 0.12}, {"share": 0.33, "neighbours": "3 Ga at 1.84 to 1.94 Å", "Bader_charge_e": -1.3, "shift_from_the_mean_eV": -0.22}]}, {"line": "Ga 2p", "atom": "Ga7", "which": "of the Ga at and around the defect, the one with the largest initial-state shift, which is on or near a site of its own, 3.1 Å from the nearest part of the defect", "neighbours_in_r²SCAN": "4 O at 1.82 to 1.93 Å", "Bader_charge_in_r²SCAN_e": 1.92, "against": "the line of Ga on the same kind of site in the perfect crystal", "shift_eV": {"r²SCAN": 0.94, "HSE06": 0.96, "PBEsol": 0.9}, "shift_from_the_mean_line_of_all_its_sites_eV": {"r²SCAN": 0.98, "HSE06": 1.01, "PBEsol": 0.96}, "agreement_between_methods": "The three methods agree on the sign. They span 0.06 eV, or 6% of their mean size.", "parts_in_r²SCAN_eV": {"initial_state": 1.0, "screening": -0.06}, "alignment_and_images_included_in_r²SCAN_eV": 0.57, "reference_sites_in_r²SCAN": [{"is_this_atom's": true, "share": 0.5, "neighbours": "4 O at 1.84 to 1.87 Å", "Bader_charge_e": 1.91, "shift_from_the_mean_eV": 0.04}, {"share": 0.5, "neighbours": "6 O at 1.94 to 2.08 Å", "Bader_charge_e": 2.0, "shift_from_the_mean_eV": -0.04}]}], "structure_in_r²SCAN": {"shape": "One V lies on a 4-fold site of Ga, with 4 O at 1.71 to 1.73 Å. The site of Ga that holds V is of kind 1 of 2, which has 4 O at 1.84 to 1.87 Å in the perfect crystal.", "largest_force_eV_per_Å": 0.02, "triplet_above_the_closed_shell_at_this_structure_and_k_point_eV": 2.78, "nearest_and_most_shifted_atoms": {"columns": "atom, x, y and z (Å from the defect's middle), Bader charge (e), and initial-state shift (eV; Ga 2p and O 1s) from its own site in the perfect crystal, or for one of the defect's own atoms from its reference", "rows": ["V1 0.000 0.000 0.000 +2.23 –", "O2 -0.488 -0.002 -1.638 -1.07 +2.00", "O3 0.910 -1.443 0.259 -1.10 +2.05", "O4 0.909 1.444 0.264 -1.10 +2.05", "O5 -1.270 0.002 1.172 -1.12 +1.50", "Ga6 -0.077 3.079 0.001 +1.92 +1.00", "Ga7 -0.072 -3.081 -0.012 +1.92 +1.00", "O8 3.216 0.003 -0.522 -1.29 +0.73", "O9 -2.876 -1.504 -0.527 -1.29 +0.58", "O10 -2.877 1.515 -0.523 -1.29 +0.57", "Ga11 -3.304 0.006 0.614 +2.00 +0.70", "O12 0.399 -1.520 2.987 -1.29 +0.68", "O13 0.399 1.524 2.999 -1.29 +0.68", "Ga14 -0.100 1.576 -3.002 +2.00 +0.86", "O15 2.731 0.003 2.016 -1.30 +0.70", "Ga16 -0.101 -1.583 -3.013 +2.00 +0.86"]}, "primitive_cell_Å": ["0.0000 3.0398 0.0000", "-1.3888 0.0000 5.6410", "6.1283 -1.5199 0.0022"], "supercell_matrix": [[-2, -2, -1], [-4, 1, 0], [1, -1, -2]], "nearest_image_Å": 12.6}, "run_times": ["r²SCAN relaxation in VASP, with core levels and a triplet's single point (170 atoms): 4,567 s on 16 vCPUs (AMD EPYC).", "r²SCAN relaxation of the perfect cell in VASP, with core levels (170 atoms): 1,010 s on 16 vCPUs (AMD EPYC).", "r²SCAN single point in VASP, and its Bader charges in critic2, 2 runs (170 atoms): 614 to 720 s each on 16 vCPUs (AMD EPYC).", "r²SCAN single points without a core hole and with each, in VASP, from a semilocal warm-up, 3 runs (170 atoms): 1,488 to 2,180 s each on 16 vCPUs (AMD EPYC).", "HSE06 single point without a core hole, in VASP, from a semilocal warm-up, 2 runs (170 atoms): 2,408 to 2,925 s each on 16 vCPUs (AMD EPYC, Intel Xeon).", "HSE06 single point with a core hole, in VASP, from a semilocal warm-up, 8 runs (170 atoms): 2,048 to 3,494 s each on 16 vCPUs (AMD EPYC, Intel Xeon).", "PBEsol single points without a core hole and with each, in VASP, from a semilocal warm-up, 3 runs (170 atoms): 679 to 1,616 s each on 16 vCPUs (AMD EPYC).", "PBEsol single point without a core hole, in VASP, from a semilocal warm-up (170 atoms): 371 s on 16 vCPUs (AMD EPYC)."]}